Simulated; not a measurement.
{"formula": "CaNi4Ge6", "space_group": "I-42m", "property": "Bader charges", "method": {"name": "r²SCAN, with Bader's analysis of the density", "program": "our DFT code", "known_error": "In our tests on over 100 crystals, our DFT code's and VASP's mean charges of an element differed by 0.01 e in the median, and by about 0.3 e at most, in perchlorates, where our DFT code's match a calculation with all the electrons."}, "notes": ["Sites are numbered by element in the order of the structure's list, and are given only where an element's atoms differ by 0.05 e or more.", "A Bader charge is not an oxidation state: in a salt it's usually smaller, and in an alloy it also counts how the atoms share the space.", "Our own script averages the atoms' charges, and gives any maximum of the density on a bond between two like atoms of a non-metal or metalloid to those atoms.", "Electrons between the atoms, as in an electride, count as an atom's unless the density has a maximum there."], "structure": {"cell": {"a": 6.271, "c": 8.75}, "sites": [["Ca", "2a", 0, 0, 0], ["Ni", "8i", 0.1629, 0.1629, 0.4034], ["Ge", "4c", 0, 0.5, 0], ["Ge", "8i", 0.1956, 0.1956, 0.6865]], "relaxed_in": "r²SCAN", "starting_structure": "a calculated one from the Alexandria database"}, "values": {"mean_charges_e": {"Ca": 1.38, "Ni": -0.24, "Ge": -0.07}, "charges_of_unlike_sites_e": {"Ge1": -0.2, "Ge2": 0.0}, "mean_basin_volumes_Å3": {"Ca": 12.9, "Ni": 12.7, "Ge": 18.1}}, "ground_state": {"method": "r²SCAN", "program": "our DFT code", "energy_above_hull_meV_per_atom": 95, "magnetic_order": "none"}, "run_times": {"this_property": ["Our DFT code, r²SCAN single point with Bader charges (11 atoms, 8×8×8 k-mesh): 29 s on 4 vCPUs (AMD EPYC)."]}}